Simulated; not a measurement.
{"formula": "Hf4AuC2N", "space_group": "R-3m", "property": "Bader charges", "method": {"name": "r²SCAN, with Bader's analysis of the density", "program": "our DFT code", "known_error": "In our tests on over 100 crystals, our DFT code's and VASP's mean charges of an element differed by 0.01 e in the median, and by about 0.3 e at most, in perchlorates, where our DFT code's match a calculation with all the electrons."}, "notes": ["Sites are numbered by element in the order of the structure's list, and are given only where an element's atoms differ by 0.05 e or more.", "A Bader charge is not an oxidation state: in a salt it's usually smaller, and in an alloy it also counts how the atoms share the space.", "Our own script averages the atoms' charges, and gives any maximum of the density on a bond between two like atoms of a non-metal or metalloid to those atoms.", "Electrons between the atoms, as in an electride, count as an atom's unless the density has a maximum there.", "The values leave out spin–orbit coupling."], "structure": {"cell": {"a": 3.263, "c": 36.946}, "sites": [["Hf", "6c", 0, 0, 0.1303], ["Hf", "6c", 0, 0, 0.3938], ["Au", "3a", 0, 0, 0], ["C", "6c", 0, 0, 0.2386], ["N", "3b", 0, 0, 0.5]], "relaxed_in": "r²SCAN", "starting_structure": "a calculated one, made by putting other elements into a structure from the Materials Project or the Crystallography Open Database and relaxing it with the learned potential PET-OMat"}, "values": {"mean_charges_e": {"Hf": 1.95, "Au": -1.41, "C": -2.22, "N": -1.94}, "charges_of_unlike_sites_e": {"Hf1": 2.07, "Hf2": 1.83}, "mean_basin_volumes_Å3": {"Hf": 12.0, "Au": 25.4, "C": 13.8, "N": 12.7}}, "ground_state": {"method": "r²SCAN", "program": "our DFT code", "energy_above_hull_meV_per_atom": 37, "magnetic_order": "none"}, "run_times": {"this_property": ["Our DFT code, r²SCAN single point with Bader charges (8 atoms, 1,024 k-points): 29 s on 4 vCPUs (AMD EPYC)."]}}